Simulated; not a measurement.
{"formula": "CaAlSiN3", "space_group": "P2_1", "property": "Seebeck coefficient against doping and temperature", "of": {"carriers": "holes"}, "method": {"name": "Boltzmann equation at a constant relaxation time, on r²SCAN's bands with spin–orbit coupling", "program": "The DFT code and BoltzTraP2 26.3.1", "known_error": "In our only tests with gaps over 1 eV in r²SCAN, on three oxides and TiCoSb, whose gaps reach 2.2 eV, it fell short of all 14 measured coefficients, typically by a third."}, "notes": ["BoltzTraP2 interpolated the bands from 267 k-points that symmetry leaves distinct, and misses further points near the edges by about 1 meV.", "Each mass is that of one parabolic band with as many holes and the same conductivity or Seebeck coefficient.", "The values without an axis are for grains of all orientations side by side. In so low a symmetry the axes are the conductivity's principal ones, which are found anew at each doping and temperature.", "While one sign of carrier conducts, the coefficient depends on how the relaxation time changes with energy, and not on its length. The second set of values has scattering in proportion to the density of states, which in doped crystals missed measurements by more, nearly always falling short, and sometimes had the wrong sign.", "Doping only moves the Fermi level in the static crystal's bands, which is crude at 10²¹ per cm³. Phonon drag and polarons are left out, and whether the crystal can be so doped or so heated isn't calculated.", "The remaining notes are on the crystal's structure and ground state.", "The gap in r²SCAN is typically 20 to 30% too narrow, by our tests."], "caution": "Some of these results are doubtful; see the notes after them.", "structure": {"cell": {"a": 5.648, "b": 5.043, "c": 5.662, "beta": 119.6}, "sites": [["Ca", "2a", 0.1905, 0, 0.0059], ["Al", "2a", 0.1683, 0.4686, 0.6528], ["Si", "2a", 0.4833, 0.9722, 0.6499], ["N", "2a", 0.1739, 0.1059, 0.5836], ["N", "2a", 0.2604, 0.5061, 0.0166], ["N", "2a", 0.4213, 0.6305, 0.5672]], "relaxed_in": "r²SCAN", "starting_structure": "a guess, made by putting other elements into another crystal's structure, and relaxing or resizing it with learned potentials"}, "values": {"net_doping_per_cm3": [1e+18, 1e+19, 1e+20, 1e+21], "seebeck_coefficient_microvolt_per_K": {"300 K": [642, 444, 250, 85], "600 K": [726, 528, 330, 146], "900 K": [776, 577, 380, 190]}, "seebeck_coefficient_with_scattering_by_density_of_states_microvolt_per_K": {"300 K": [597, 399, 210, 55], "600 K": [679, 481, 284, 99], "900 K": [724, 526, 328, 137]}, "seebeck_coefficient_by_axis_microvolt_per_K": {"best conducting": {"300 K": [644, 446, 251, 79], "600 K": [716, 518, 320, 130], "900 K": [758, 560, 362, 169]}, "second": {"300 K": [638, 440, 246, 86], "600 K": [728, 530, 333, 187], "900 K": [819, 621, 423, 234]}, "third": {"300 K": [640, 443, 252, 105], "600 K": [757, 558, 363, 152], "900 K": [780, 582, 385, 195]}}, "conductivity_over_relaxation_time_1e18_per_ohm_m_s": {"300 K": [0.013, 0.13, 1.3, 12], "600 K": [0.012, 0.12, 1.2, 11], "900 K": [0.01, 0.1, 1.0, 9.3]}, "conductivity_over_relaxation_time_by_axis_1e18_per_ohm_m_s": {"best conducting": {"300 K": [0.025, 0.25, 2.5, 23], "600 K": [0.022, 0.22, 2.2, 19], "900 K": [0.018, 0.18, 1.7, 15]}, "second": {"300 K": [0.0082, 0.082, 0.8, 7.0], "600 K": [0.0071, 0.071, 0.71, 6.5], "900 K": [0.0066, 0.066, 0.66, 6.7]}, "third": {"300 K": [0.0064, 0.064, 0.62, 6.0], "600 K": [0.0063, 0.063, 0.63, 6.5], "900 K": [0.0063, 0.063, 0.63, 5.8]}}, "fermi_level_below_the_valence_band_top_eV": {"300 K": [-0.13, -0.07, -0.01, 0.1], "600 K": [-0.32, -0.2, -0.07, 0.08], "900 K": [-0.53, -0.35, -0.17, 0.04]}, "conductivity_mass_in_electron_masses": {"300 K": [2.1, 2.1, 2.1, 2.4], "600 K": [2.4, 2.4, 2.4, 2.6], "900 K": [2.8, 2.8, 2.8, 3.0]}, "seebeck_mass_in_electron_masses": {"300 K": [3.2, 3.2, 3.2, 3.0], "600 K": [3.0, 3.0, 3.0, 2.9], "900 K": [3.0, 3.0, 3.0, 2.9]}, "highest_power_factor_over_relaxation_time_1e10_W_per_m_K2_s": {"300 K": 10, "600 K": 23, "900 K": 34}, "doping_at_that_power_factor_per_cm3": {"300 K": 3e+20, "600 K": 8e+20, "900 K": 1e+21}, "seebeck_coefficient_at_that_power_factor_microvolt_per_K": {"300 K": 154, "600 K": 160, "900 K": 190}, "gap_of_these_bands_eV": 3.83}, "ground_state": {"method": "r²SCAN", "program": "dft", "energy_above_hull_meV_per_atom": 0, "magnetic_order": "none"}, "notes_on_the_results": {"notes": ["The bands have a gap of 3.83 eV, against a gap of 3.83 eV without spin–orbit coupling.", "Within 0.3 eV of their top, the valence bands have maxima at a point near k = (0, 0.17, 0) (2 valleys). Here k is in the reciprocal axes of the conventional cell. Valleys with a barrier of under 15 meV between them count as one.", "The highest power factor is sought among the dopings of 10¹⁷ to 10²¹ per cm³ that give the coefficient the carriers' own sign, and leave the Fermi level within 0.5 eV of the gap. At 900 K it is still rising at one of those limits."]}, "run_times": {"this_property": ["r²SCAN+SOC single point with band energies, 3 runs (12 atoms, 64 k-points): from 11 s (bands at 26 k-points) to 31 s (bands at 183 k-points) on 16 vCPUs (AMD EPYC), summing to 58 s.", "BoltzTraP2, band interpolation and Boltzmann transport (12 atoms, 20 bands, 267 irreducible k-points): 10 s on 4 vCPUs (AMD EPYC).", "BoltzTraP2, band interpolation and search for valleys (12 atoms, 20 bands, 267 irreducible k-points): 4 s on 4 vCPUs (AMD EPYC).", "Together these used 16 vCPU-minutes."]}}